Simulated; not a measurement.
{"formula": "CrPt3", "space_group": "Pm-3m", "property": "relaxed structure and ground state", "method": {"name": "r²SCAN+rVV10", "program": "dft", "spin_orbit_shift_from": {"band gap": "r²SCAN+rVV10+SOC", "formation energy": "r²SCAN+rVV10+SOC"}, "in_general": "The crystal is relaxed with density functional theory in a plane-wave PAW code, using r²SCAN+rVV10, with spin. That is r²SCAN, a meta-GGA functional, with the nonlocal rVV10 term for dispersion forces. DFT starts from a learned potential's guess (PET-MAD or PET-OMat) where that lies near the starting structure, and from the starting structure too where the guess goes far. A few collinear magnetic orders are tried wherever a moment survives, and the relaxation keeps the starting symmetry unless such an order lowers it. All this is at 0 K, for perfectly ordered crystals, without zero-point energy, spin–orbit coupling or a Hubbard U.", "caveats": ["In our tests, without rVV10, r²SCAN made most magnetic metals' net moments too large, a few by over half. A weak moment can be several times too large, and even a large one may not be real.", "r²SCAN puts the magnetic metals Cr, Fe and Co too low in energy beside many of their compounds, so one that has been made can seem unstable, most of all where that element is among its competing phases. In our tests, the formation energies of CoSb, Co₂P, Zr₂Co, HfCo₂, FeGe, FeSi and Cr₃Si lay about 0.1 to 0.2 eV per atom above measured ones, but those of Pt's alloys with Cr or Fe (CrPt₃, FePt, FePt₃ and Fe₃Pt) lay about as far below."]}, "notes": ["r²SCAN puts the magnetic metals Cr, Fe and Co too low in energy beside many of their compounds, so one that has been made can seem unstable, most of all where that element is among its competing phases. In our tests, the formation energies of CoSb, Co₂P, Zr₂Co, HfCo₂, FeGe, FeSi and Cr₃Si lay about 0.1 to 0.2 eV per atom above measured ones, but those of Pt's alloys with Cr or Fe (CrPt₃, FePt, FePt₃ and Fe₃Pt) lay about as far below.", "In our tests, without rVV10, r²SCAN made most magnetic metals' net moments too large, a few by over half. A weak moment can be several times too large, and even a large one may not be real."], "caution": "Some of these results are doubtful; see the notes after them.", "values": {"volume_Å3_per_atom": 14.61, "density_g_per_cm3": 18.11, "formation_energy_eV_per_atom": -0.33, "cohesive_energy_eV_per_atom": 5.86, "band_gap_eV": 0.0, "formation_energy_with_spin_orbit_eV_per_atom": -0.318, "band_gap_with_spin_orbit_eV": 0.0, "magnetic_order": "ferromagnetic", "net_spin_moment_μB_per_formula_unit": 2.92, "largest_atomic_spin_moment_μB": 3.04}, "structure": {"cell": {"a": 3.88}, "sites": [["Cr", "1a", 0, 0, 0], ["Pt", "3c", 0, 0.5, 0.5]], "relaxed_in": "r²SCAN+rVV10", "starting_structure": "a measured one from the Crystallography Open Database", "before_relaxation": {"space_group": "Pm-3m", "cell": {"a": 3.873}, "sites": [["Cr", "1a", 0, 0, 0], ["Pt", "3c", 0, 0.5, 0.5]]}}, "measured": ["Measured at an unlisted temperature: a = 3.873 Å (Bronger and Klemm, Zeitschrift für anorganische und allgemeine Chemie 319, 58, 1962; COD 1524103). The relaxed volume is 0.5% larger."], "notes_on_the_results": {"notes": ["Relaxed CrPt₃: space group Pm-3m, 4 atoms in the primitive cell, 14.61 Å³ per atom, 18.11 g/cm³", "Neighbours: Cr has 12 Pt at 2.74 Å [cuboctahedron]. Pt has 4 Cr at 2.74 Å and 8 Pt at 2.74 Å [cuboctahedron]. The shortest Cr–Cr distance is 3.88 Å.", "Formation energy: −0.330 eV per atom, from antiferromagnetic bcc Cr (space group Im-3m) and fcc Pt (space group Fm-3m).", "Cohesive energy: 5.86 eV per atom, from free atoms. The elements' own are Cr 3.75, Pt 6.12. The calculated values leave out spin–orbit coupling.", "Magnetism: undecided, since the lowest states are too close to rank with confidence. One has opposed spins and no net moment, and the results here are for another, which is ferromagnetic, with a net moment of 2.92 μB per formula unit (μ₀M = 0.583 T). The moments within atomic spheres, whose radii are about 0.4 of each atom's shortest bond and so grow with it, are Cr 3.04, Pt −0.06 μB.", "This is the lowest state found from five collinear starts. On the structure relaxed from parallel spins, rougher runs with fewer k-points give the states these energies in meV per Cr, by the share of Cr–Cr pairs that are opposed: parallel, 0; 1/6 at 3.88 Å, +6.5; all at 3.88 Å, +8.2; 1/3 at 3.88 Å, +113. With each relaxed and with the full k-points, the best other state lies 2.3 meV per Cr higher. The best other state turns over less often than the simplest orders do, as with two layers up and two down, or unevenly, as with one spin in four. The lowest of those simplest orders lies at +17.7 meV per Cr with the full k-points. The list leaves out further states, from +129 up.", "By our own fit to the orders' energies, the couplings compete. So a non-collinear order, which this search leaves out, is likely to be lower.", "Band gap (r²SCAN+rVV10): none, so it is a metal. The density of states at the Fermi level, averaged over about 0.1 eV, is 1.34 per eV per atom. Its spin polarisation is 55%, in favour of the majority spin.", "In r²SCAN+rVV10 it is a metal with spin–orbit coupling and without it. The coupling lowers the density of states at the Fermi level by 0.03 per eV per atom, to 1.31.", "Spin moments in μB with the coupling (and without it, on the same k-mesh), started from the ground state's own along c: Cr 3.04 (3.04), net 2.93 (2.91) per formula unit. Orbital moments aren't counted.", "In r²SCAN+rVV10 the coupling raises the formation energy by 0.012 eV per atom, to −0.318."]}, "run_times": {"this_calculation": ["r²SCAN+rVV10 single point, 8 runs (spin-polarised): from 5 s (4 atoms, 128 k-points) to 20 s (8 atoms, 7×7×7 k-mesh, light settings) on 4 vCPUs (Intel Xeon), summing to 95 s.", "r²SCAN+rVV10 single point, 3 runs (spin-polarised): from 11 s (16 atoms, 256 k-points, light settings) to 33 s (16 atoms, 864 k-points) on 16 vCPUs, summing to 60 s.", "r²SCAN+rVV10 relaxation (4 atoms, 686 k-points, spin-polarised, 5 steps): 9 s on 4 vCPUs (Intel Xeon).", "r²SCAN+rVV10 relaxation, 4 runs (spin-polarised): from 7 s (8 atoms, 7×7×7 k-mesh, 4 steps) to 23 s (16 atoms, 196 k-points, 5 steps) on 16 vCPUs, summing to 52 s.", "r²SCAN+rVV10 relaxation (8 atoms, 7×7×7 k-mesh, spin-polarised, 5 steps): 57 s on 16 vCPUs (AMD EPYC).", "r²SCAN+rVV10 single point, 2 runs (8 atoms, 9×9×9 k-mesh, spin-polarised): 15 to 24 s each on 16 vCPUs.", "r²SCAN+rVV10 single point with band energies (4 atoms, 3,456 k-points, bands at 140 k-points, spin-polarised): 18 s on 4 vCPUs (Intel Xeon).", "r²SCAN+rVV10 single point with density of states (4 atoms, 2,916 k-points, spin-polarised): 11 s on 4 vCPUs (Intel Xeon).", "r²SCAN+rVV10+SOC single point with density of states (4 atoms, 2,916 k-points): 1.8 min on 16 vCPUs (Intel Xeon).", "Together these used 93 vCPU-minutes."]}}